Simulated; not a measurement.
{"formula": "Rb4NpPu3O8", "space_group": "R-3m", "property": "band gap", "method": {"name": "HSE06, without phonons or spin–orbit coupling", "program": "dft", "known_error": "We have no test on such magnets, and in our tests on four magnetic dioxides of actinides HSE06 missed the measured gap by 0.3 eV on average."}, "notes": ["Spin–orbit coupling, which is left out, splits a partly filled f shell, and may change this gap markedly.", "The remaining notes are on the crystal's structure and ground state.", "A partly filled 5f shell has several states in r²SCAN, and a calculation can end in one that is up to 0.1 eV per atom above the lowest, with another gap and another ranking of the magnetic orders.", "The ground state's moments on neptunium and plutonium are the spins alone, without the orbital moments that spin–orbit coupling brings. The real moments on neptunium and plutonium, and their order, may be quite different, or they may vanish.", "r²SCAN puts the filled 5f levels of neptunium and plutonium too high and the empty ones too low, so the real gap may be much wider than r²SCAN's, as it was by 1.5 to 2 eV in our tests of three dioxides.", "r²SCAN can choose the wrong magnetic order, or give one to a crystal that really has none."], "caution": "Some of these results are doubtful; see the notes after them.", "structure": {"cell": {"a": 7.248, "c": 19.542}, "sites": [["Rb", "3a", 0, 0, 0], ["Rb", "9e", 0.5, 0, 0], ["Np", "3b", 0, 0, 0.5], ["Pu", "9d", 0.5, 0, 0.5], ["O", "6c", 0, 0, 0.2257], ["O", "18h", 0.1667, 0.8333, 0.5601]], "relaxed_in": "r²SCAN", "starting_structure": "a calculated one from the Alexandria database"}, "values": {"band_gap_eV": 1.65, "gap_type": null, "least_direct_gap_eV": null, "band_gap_with_spin_orbit_eV": null}, "ground_state": {"method": "r²SCAN", "program": "dft", "energy_above_hull_meV_per_atom": 42, "band_gap_eV": 0.65, "band_gap_with_spin_orbit_eV": 0.45, "magnetic_order": "antiferromagnetic"}, "notes_on_the_results": {"notes": ["Whether the gap is direct is left open, since the calculated cell, of 32 atoms, is nearly 8 copies of a smaller one, whose bands it folds together.", "HSE06's state is the lower of two that were found with the d or f orbitals filled differently, by 3 meV per atom.", "HSE06 with spin–orbit coupling isn't set up here for magnets. The change that the coupling makes in r²SCAN would leave a gap of 1.45 eV, but what it does to this partly filled shell there needn't hold in HSE06.", "The remaining notes are on the crystal's structure and ground state.", "Against the structure on which the magnetic orders were first compared, the lowest one's relaxation shifts atoms by up to 0.07 Å.", "The ground state's band edges weren't searched for again with spin–orbit coupling, so its gap with that may be too wide."]}, "run_times": {"this_property": ["HSE06 single point with band energies, 2 runs (32 atoms, 16 k-points, bands at 5 k-points, spin-polarised): 8.8 to 15 min each on 32 vCPUs (Intel Xeon).", "PBEsol+U single point, 2 runs (32 atoms, 4 k-points, spin-polarised): 55 s to 4.1 min each on 4 vCPUs (Intel Xeon).", "PBEsol+U search for the lowest filling of the orbitals (32 atoms, 4 k-points, spin-polarised, light settings): 7.3 min on 4 vCPUs (Intel Xeon).", "Together these used 13 vCPU-hours."]}}